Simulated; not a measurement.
{"formula": "MnCr2Se4", "space_group": "Fd-3m", "property": "electric field gradients and quadrupole couplings", "method": {"name": "r²SCAN", "program": "dft", "known_error": "In our tests on 74 crystals, none a known magnet or with a U, 83 quadrupole couplings lay typically 10% from the measured ones, but small ones can be far off, and in four salts with nearly degenerate d orbitals Fe's Mössbauer splittings were mostly 1.6 to 3 times too large."}, "notes": ["The gradients are for atoms at rest. Vzz is the tensor's principal value of largest size. A coupling is the size of eQVzz/h, for the isotope's tabulated quadrupole moment Q (Stone, IAEA, INDC(NDS)-0833, 2021).", "The gradients are those of the magnetic state, whose order, uneven filling of the orbitals or slight distortion can give a site a gradient or an asymmetry that the structure's symmetry forbids. Where it makes a site's atoms differ, the largest is given. An NQR line leaves out the hyperfine field of that order, which would split it.", "The remaining notes are on the crystal's structure and ground state.", "r²SCAN can choose the wrong magnetic order, or give one to a crystal that really has none."], "caution": "The crystal's structure or ground state is in some doubt; see the notes after the results.", "structure": {"origin_choice": 2, "cell": {"a": 10.66}, "sites": [["Mn", "8a", 0.125, 0.125, 0.125], ["Cr", "16d", 0.5, 0.5, 0.5], ["Se", "32e", 0.2608, 0.2608, 0.2608]], "relaxed_in": "r²SCAN", "starting_structure": "a calculated one from the Alexandria database"}, "values": {"sites": {"Mn": {"Vzz_1e21_V_per_m2": 0.0}, "Cr": {"Vzz_1e21_V_per_m2": -0.94, "asymmetry": 0.0, "Vzz_axis": "along ⟨111⟩", "isotope": "53Cr", "quadrupole_coupling_size_MHz": 3.39, "highest_NQR_line_MHz": 1.7}, "Se": {"Vzz_1e21_V_per_m2": 1.72, "asymmetry": 0.0}}}, "ground_state": {"method": "r²SCAN", "program": "dft", "energy_above_hull_meV_per_atom": 0, "magnetic_order": "ferromagnetic"}, "notes_on_the_results": {"notes": ["Among the atoms of Cr, Vzz lies along 4 different directions.", "By Löwdin's projections, Cr's d orbitals hold 4.68 electrons, and dxy + dx²−y² − (dxz + dyz)/2 − dz² is −0.01, with z along the axis of Vzz. These counts move charge from anions to cations, so they compare only between sites with like neighbours, and to about 0.03 electron. A positive imbalance makes Vzz more positive, but uneven p orbitals, which aren't counted, often outweigh it.", "The remaining notes are on the crystal's structure and ground state.", "The gap depends on the magnetic order: on the k-points of the final runs in r²SCAN, an order with opposed spins at +12.5 meV per Mn or Cr atom has a gap about 0.5 eV wider than the given order's.", "Without a U, the gap in r²SCAN of a compound with moments on an open d shell can be several times too narrow."]}, "run_times": {"this_property": ["r²SCAN single point with electric field gradients (14 atoms, 5×5×5 k-mesh, spin-polarised): 40 s on 4 vCPUs (AMD EPYC).", "r²SCAN single point (14 atoms, 5×5×5 k-mesh, spin-polarised): 41 s on 4 vCPUs (AMD EPYC).", "Together these used 5.4 vCPU-minutes."]}}